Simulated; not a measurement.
{"formula": "CoNi4Cu", "space_group": "P4/mmm", "property": "magnetic ground state among collinear orders", "method": {"name": "r²SCAN", "program": "dft", "known_error": "On metals of V to Ni other than oxides and halides in our tests, it told rightly whether a magnet has a net moment or is an antiferromagnet in 82 of 96, made strong magnets' net moments 14% too large on average, and gave moments to 13 of 22 that have no magnetic order. Its competing phases and elements may have used any of our builds. Put on one zero, their energies agreed within 0.13 meV per atom in nine of ten, but about one magnetic run in fifty ended in another state."}, "notes": ["The moments are spins alone, and a site's is that within a sphere whose radius is about 0.4 of its atom's shortest bond.", "A label such as Ni1 counts that element's sites, in the structure's order.", "Moments that are too large can reverse the polarisation's sign, as they do in iron.", "r²SCAN puts the magnetic metals Cr, Fe and Co too low in energy beside many of their compounds, so one that has been made can seem unstable, most of all where that element is among its competing phases.", "In our tests r²SCAN made most magnetic metals' net moments too large, a few by over half. A weak moment can be several times too large, and even a large one may not be real."], "caution": "Some of these results are doubtful; see the notes after them.", "structure": {"cell": {"a": 2.461, "c": 10.556}, "sites": [["Co", "1a", 0, 0, 0], ["Ni", "2g", 0, 0, 0.3297], ["Ni", "2h", 0.5, 0.5, 0.1659], ["Cu", "1d", 0.5, 0.5, 0.5]], "relaxed_in": "r²SCAN", "starting_structure": "a calculated one from the Alexandria database"}, "values": {"magnetic_order": "ferromagnetic", "kind_of_order_is_decided_in_this_method": false, "net_moment_μB_per_formula_unit": 4.37, "magnetisation_T": 0.8, "site_moments_μB": {"Co": 1.98, "Ni1": 0.6, "Ni2": 0.79}, "spin_polarisation_at_fermi_level_percent": -74, "list_of_orders": [{"order": "parallel spins", "energy_meV_per_magnetic_atom": 0}, {"order": "spins opposed in none of the Co–Co pairs at 2.46 Å, none of the Ni2–Ni2 pairs at 2.46 Å and all at 7.05 Å", "energy_meV_per_magnetic_atom": 1.9}, {"order": "spins opposed in half of the Co–Co pairs at 2.46 Å, half of the Ni2–Ni2 pairs at 2.46 Å and none at 7.05 Å (0.4 μB on Ni)", "energy_meV_per_magnetic_atom": 91}, {"order": "spins opposed in all of the Co–Co pairs at 2.46 Å (no moment on Ni)", "energy_meV_per_magnetic_atom": 123}]}, "ground_state": {"method": "r²SCAN", "program": "dft", "energy_above_hull_meV_per_atom": 37}, "notes_on_the_results": {"notes": ["By their coarse meshes of k-points, the list's energies can be several meV off.", "The polarisation is averaged over about 0.1 eV, and is negative since it favours the minority spin.", "The magnetic order is undecided, since the lowest states are too close to rank with confidence. One of them has opposed spins and no net moment, and the values are for another.", "This is the lowest state found from 16 collinear starts. The list's distances and energies, per Co or Ni atom, are from rougher runs with fewer k-points, on the structure relaxed from parallel spins. With the two compared states relaxed and with the full k-points, the best other state lies 1.6 meV per Co or Ni atom higher. The list leaves out further states, from +106 up."]}}